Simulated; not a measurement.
{"formula": "Y2(CN2)3", "space_group": "C2/m", "property": "point defect", "of": {"defect": "N vacancy", "site": ["N", "4i", 0.31, 0, 0.6682]}, "method": {"name": "HSE06 supercell at one k-point, with the atoms held where r²SCAN left them after a search in PBEsol, and corrected for its size", "program": "VASP 6.6.1, with our DFT code for the band gap and the permittivities, and pydefect 0.10.1 for the correction", "known_error": "Seven anion vacancies' levels were 0.5 eV from measured ones on average."}, "notes": ["The remaining notes are on the crystal's structure and ground state.", "The gap in r²SCAN is typically 20 to 30% too narrow, by our tests."], "caution": "Some of these results are doubtful; see the notes after them.", "values": {"host_band_gap_eV": 3.57, "stable_charges": [1, 0], "further_charges_may_be_stable": true, "transition_levels": [{"charges": "+1/0", "above_valence_band_eV": null, "below_conduction_band_eV": null}]}, "structure": {"cell": {"a": 14.299, "b": 3.779, "c": 5.22, "beta": 95.95}, "sites": [["Y", "4i", 0.1342, 0, 0.5704], ["C", "2a", 0, 0, 0], ["C", "4i", 0.3284, 0, 0.9057], ["N", "4i", 0.0118, 0, 0.2354], ["N", "4i", 0.31, 0, 0.6682], ["N", "4i", 0.3434, 0, 0.1377]], "relaxed_in": "r²SCAN", "starting_structure": "a calculated one from the Materials Cloud three-dimensional crystals database, as copied in the data set Massive Atomic Diversity"}, "ground_state": {"method": "r²SCAN", "program": "our DFT code", "energy_above_hull_meV_per_atom": 0, "magnetic_order": "none"}, "notes_on_the_results": {"notes": ["Charges from +3 to +1 were calculated, in a supercell of 66 atoms whose images lie 10.1 Å apart. There, at one mean-value k-point, away from Γ, VASP relaxed six defect structures with PBEsol, and then, with r²SCAN, the best at each charge that the defect held. A relaxation stops, often at its first step in the second functional, once it is predicted to gain under 4 meV more in the first or 8 meV in the second, and that gain is counted. One that runs out of steps may have up to 50 meV left. The size correction (after Kumagai and Oba) uses a static permittivity of 7.9 to 15.9 by axis. Of three sites it is on the one that is lowest at a charge of +3, by 0.05 and 0.07 eV in PBEsol. Its other charges were started only there, and on another site its levels may differ.", "VASP then ran HSE06 on two of the defect's structures and on the perfect cell, with the atoms held. Those are the states that were stable in r²SCAN or might become so, and the hybrid hasn't tested any other charge. The valence-band top is the perfect cell's highest level, moved by r²SCAN's step from its k-point to the true top, and the gap of 3.6 eV is HSE06's by our DFT code.", "As the Fermi level rises through the gap, the defect's charge goes from +1 to 0. (+1/0) isn't settled: at a charge of 0, the study in r²SCAN, with self-interaction taken out, traps its electron, and the hybrid binds it less than that study does, and by under 0.6 eV if at all, on a structure from that study. It isn't known whether the defect can turn negative.", "Counting from the valence-band top, the study from r²SCAN's energies, in the same gap, has (+1/0) at 2.76 eV. That study's energy at a charge of 0 isn't plain r²SCAN's, whose self-interaction tends to spread a carrier. The trapped electron's energy is taken from its orbital, as calculated in the same structure without that carrier. Not all of that study's levels are settled.", "At a charge of +1, its nearest C (at first 1.24 Å away) moves about 0.3 Å inwards.", "With self-interaction taken out, the study in r²SCAN traps an electron 0.81 eV from the conduction-band bottom, at a charge of 0. Methods can differ by half an eV or more on such a carrier, even on one structure.", "These further numbers aren't settled. A state at a charge of 0 isn't counted, since a carrier is bound less than in r²SCAN with its self-interaction taken out. If it is counted, then by HSE06's own states, at +1 and 0, (+1/0) lies 0.15 eV below the conduction-band bottom.", "No starting structure put a second electron into the first one's distortion, so a state with two may lie lower than any here, which would deepen its level or add one.", "HSE06 often makes so wide a gap too narrow, by a few tenths of an eV or, in the widest, by over 2 eV, so levels may lie further from one edge or both than is given, and one just inside the true gap may be missed."]}, "run_times": {"this_property": ["Our DFT code, r²SCAN single point (11 atoms, 72 k-points): 6 s on 4 vCPUs (Intel Xeon).", "Our DFT code, HSE06 single point with band energies (11 atoms, 72 k-points, bands at 3 k-points): 37 s on 16 vCPUs (AMD EPYC).", "Our DFT code, r²SCAN single point with band energies (11 atoms, 162 k-points, bands at 4 k-points): 8 s on 4 vCPUs (AMD EPYC).", "Our DFT code, r²SCAN DFPT Γ-point phonons, permittivity and Born charges with their ground state (11 atoms, 135 k-points, further k-points of its own for the field's response): 19 s on 16 vCPUs (AMD EPYC).", "pydefect, finite-size charge corrections, 11 runs: 2 to 4 s each on 4 vCPUs, summing to 27 s.", "Its runs, timed or not, include those on the perfect crystal, and the semilocal search for the defect's structures."]}}